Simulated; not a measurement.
{"formula": "Bi3InO6", "space_group": "R-3", "property": "point defect", "of": {"defect": "Cl on O's site", "site": ["O", "18f", 0.0562, 0.2017, 0.3936]}, "method": {"name": "HSE06 supercell at one k-point, with the atoms held where r²SCAN left them after a search in PBEsol, and corrected for its size", "program": "VASP 6.6.1, with our DFT code for the band gap and the permittivities, and pydefect 0.10.1 for the correction", "known_error": "Twenty donors' levels were 0.13 eV from measured ones on average, but the eight deeper than 0.1 eV were 0.3 off and the worst 1.2."}, "notes": ["Charges from +1 to −1 were calculated, in a supercell of 60 atoms whose images lie 10.3 Å apart. There, at one mean-value k-point, away from Γ, VASP relaxed twelve defect structures with PBEsol, and then, with r²SCAN, the best at each charge that the defect held. A relaxation stops, often at its first step in the second functional, once it is predicted to gain under 4 meV more in the first or 8 meV in the second, and that gain is counted. One that runs out of steps may have up to 50 meV left. The size correction (after Kumagai and Oba) uses a static permittivity of 15 to 28 by axis. Of two sites it is on the one that is lowest at a charge of +1, by 0.05 eV in PBEsol. Its other charges were started only there, and on another site its levels may differ.", "Only the nearest neighbours are listed, so longer bonds may be left out.", "In such a compound of Bi, HSE06's gap may be too wide as well as too narrow, and the levels' depths err with it.", "The remaining notes are on the crystal's structure and ground state.", "With spin–orbit coupling a gap in r²SCAN is usually too narrow, so it needn't be nearer the real one than the gap without."], "values": {"host_band_gap_eV": 3.38, "stable_charges": [1, -1], "transition_levels": [{"charges": "+1/-1", "above_valence_band_eV": 2.56, "below_conduction_band_eV": 0.82}]}, "structure": {"cell": {"a": 10.327, "c": 10.749}, "sites": [["Bi", "18f", 0.05, 0.2571, 0.2031], ["In", "3a", 0, 0, 0], ["In", "3b", 0, 0, 0.5], ["O", "18f", 0.0202, 0.1725, 0.8715], ["O", "18f", 0.0562, 0.2017, 0.3936]], "relaxed_in": "r²SCAN", "starting_structure": "a calculated one from the Alexandria database"}, "ground_state": {"method": "r²SCAN", "program": "our DFT code", "energy_above_hull_meV_per_atom": 59, "magnetic_order": "none"}, "notes_on_the_results": {"notes": ["VASP then ran HSE06 on four of the defect's structures and on the perfect cell, with the atoms held. Those are the states that were stable in r²SCAN or might become so, and the hybrid hasn't tested any other charge. The valence-band top is the perfect cell's highest level, moved by r²SCAN's step from its k-point to the true top, and the gap of 3.4 eV is HSE06's by our DFT code. These values leave out spin–orbit coupling, which narrows the ground state's gap by 0.23 eV.", "As the Fermi level rises through the gap, the defect's charge goes from +1 to −1. (+1/−1) lies 2.56 eV above the valence-band top and 0.82 eV below the conduction-band bottom. It takes more than one electron at once (negative U), and there the charge 0 lies 0.18 eV higher.", "Counting from the valence-band top, the study from r²SCAN's energies, in the same gap, has (+1/−1) at 2.54 eV.", "At a charge of +1, it has 1 In at 2.54 Å, 3 Bi at 2.68 to 2.99 Å and 2 O at 3.06 Å, where O had 3 Bi at 2.14 to 2.86 Å, 1 In at 2.19 Å and 2 O at 2.95 to 3.23 Å, and lies 0.5 Å off the site, and one Bi atom has moved 0.7 Å away from the defect's site. At a charge of −1, it has 1 In at 2.47 Å and 2 Bi at 2.88 to 2.96 Å, where O had 2 Bi at 2.14 to 2.37 Å and 1 In at 2.19 Å, and lies 0.4 Å off the site, and one O atom has moved 1.0 Å away from the defect's site.", "The remaining notes are on the crystal's structure and ground state.", "Without spin–orbit coupling, a wide gap in r²SCAN of an oxide of Bi is typically within about 10% of the measured edge of absorption."]}, "run_times": {"this_property": ["Our DFT code, r²SCAN single point (20 atoms, 54 k-points): 14 s on 4 vCPUs (Intel Xeon Platinum 8488C).", "Our DFT code, HSE06 single point with band energies (20 atoms, 54 k-points, bands at 3 k-points): 2.9 min on 16 vCPUs (AMD EPYC).", "Our DFT code, r²SCAN single point with band energies (20 atoms, 81 k-points, bands at 4 k-points): 11 s on 4 vCPUs (Intel Xeon 6975P-C).", "Our DFT code, r²SCAN DFPT Γ-point phonons, permittivity and Born charges with their ground state (20 atoms, 54 k-points, further k-points of its own for the field's response): 74 s on 16 vCPUs (AMD EPYC).", "pydefect, finite-size charge corrections, 17 runs: 2 to 4 s each on 4 vCPUs, summing to 40 s.", "Its runs, timed or not, include those on the perfect crystal, and the semilocal search for the defect's structures."]}}